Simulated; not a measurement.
{"formula": "Nb3Sb", "space_group": "Pm-3n", "property": "phonon-limited electrical resistivity", "method": {"name": "Harmonic phonons and their coupling to the electrons by linear response in r²SCAN, without spin–orbit coupling, and then the Boltzmann equation, whose result our own script scales to the converged plasma energy", "program": "dft", "known_error": "In our tests it gave 0.35 to 1.6 times the measured resistivities of 37 compounds, and typically 0.85 times."}, "notes": ["The mesh of phonons stands for a supercell 16 Å wide. The electrons' smearing of 0.4 eV, with which the phonons were calculated, can hide a weak charge-density wave. For the sums over the Fermi surface, the phonons and their coupling were interpolated onto a much denser mesh.", "The wire is a square one along an edge of the cubic cell, whose walls scatter every electron diffusely. Wires in other directions may differ: in our two tests on cubic metals, they gave up to 7% more in NiAl, and about twice as much in ReO₃.", "In our tests on 20 superconductors, λ in r²SCAN was typically 1.5 times the value inferred from experiment."], "caution": "Some of these results are doubtful; see the notes after them.", "values": {"resistivity_300K_microohm_cm": 69, "resistivity_rise_300K_percent_per_K": 0.37, "resistivity_77K_microohm_cm": 8.9, "resistivity_of_8nm_wire_along_best_of_three_axes_300K_microohm_cm": 97, "current_weighted_mean_free_path_300K_nm": 5.1, "drude_lifetime_300K_fs": 13, "electronic_thermal_conductivity_by_wiedemann_franz_300K_W_per_m_K": 11, "plasma_energy_eV": 2.4, "root_mean_square_fermi_speed_1e6_m_per_s": 0.36, "states_of_both_spins_at_fermi_level_per_eV_per_atom": 0.31, "electron_phonon_coupling_lambda": 0.35, "transport_electron_phonon_coupling": 0.35, "phonon_energy_below_which_half_of_the_transport_coupling_lies_meV": 21, "phonon_energy_below_which_half_of_the_resistivity_at_77K_lies_meV": 20}, "measured": ["The measured resistivity is 72 μΩ cm, at 300 K, by a four-probe method, on a single crystal (Webb et al., Physical Review B, 1977).", "A measured resistivity includes scattering by defects, and in a magnet by spins.", "Measured: electron–phonon coupling constant 0.3 (A15).", "Measured: electron–phonon coupling constant 0.3 (polycrystal, by McMillan's formula, McMillan equation).", "Measured: electron–phonon coupling constant 0.3 (A-15, average over Fermi surface, heat capacity).", "Measured: resistivity 70 μΩ cm (single crystal, 295 K, spot-welded leads)."], "structure": {"cell": {"a": 5.281}, "sites": [["Nb", "6c", 0.25, 0, 0.5], ["Sb", "2a", 0, 0, 0]], "relaxed_in": "r²SCAN", "starting_structure": "a measured one from the Crystallography Open Database"}, "ground_state": {"method": "r²SCAN", "program": "dft", "energy_above_hull_meV_per_atom": 0, "magnetic_order": "none"}, "notes_on_the_results": {"notes": ["The density of states is averaged over much less than 0.1 eV, and a mean over that range differs from it.", "In μΩ cm, the resistivity is 1207 times the transport coupling, λ_tr, over the square of the plasma energy in eV, times 0.94 for how fully 300 K excites the phonons, and times 0.98 for the rest: the current favours the states that scatter least, and the bands change within kT of the Fermi level. The rise with temperature and the value at 77 K are by Ziman's formula, which at 77 K lay 10 to 80% above the full Boltzmann equation in our tests.", "The mean free path isn't scaled to the converged plasma energy, and its convergence with the mesh for the Fermi surface wasn't checked. With an eighth of the points on the mesh for the Fermi surface, the resistivity comes out 2% lower, and the wire's differs by 1%. The full mesh's density of states is within 3% of the converged one. The phonons' own mesh wasn't refined. The phonons were calculated directly at none of the wavevectors that would double the primitive cell, so an instability there could be missed."]}, "run_times": {"this_property": ["r²SCAN single point, 2 runs (8 atoms): 2 s (54 k-points) and 8 s (686 k-points) on 4 vCPUs.", "r²SCAN relaxation (8 atoms, 256 k-points, 2 steps): 6 s on 4 vCPUs (Intel Xeon Platinum 8223CL).", "r²SCAN DFPT electron–phonon coupling with its ground state, Boltzmann resistivity and Eliashberg equations (8 atoms, 6×6×6 k-mesh, 3×3×3 q-mesh, 16×16×16 fine k- and q-mesh): 4.9 min on 60 vCPUs (Intel Xeon).", "Together these used 5.0 vCPU-hours."]}}